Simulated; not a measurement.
{"step": "MoO2I2* → MoO2I* + I*", "covered_by": "NH*, 12 in the cell, or 10.7 a nm²", "face": "Mo(110)", "about": "Part of a network of reactions for the thermal atomic layer deposition of Mo on itself. The slab was cut from the crystal at rev-vdW-DF2's lattice (a = 3.149 Å), and is 6.7 Å thick, with its lowest 50% of atoms held. In rev-vdW-DF2's tests of this slab with Cl, CO and an adatom, a finer k-mesh than the energies' moved an energy of adsorption by up to 0.03 eV (1.5%), a wider cell (where the site was the same) by 0.02 eV (0.8%), and more held layers by 0.02 eV (0.9%), where the percentages are of those energies' mean size. ", "method": "Plane-wave PAW DFT in our DFT code. rev-vdW-DF2 made the structures and vibrations, from starts that learned potentials proposed, and r²SCAN+rVV10, optB88-vdW and RPBE are single points on those structures. optB88-vdW is close kin to rev-vdW-DF2, so their agreement shows little. RPBE has no dispersion, so it binds large fragments too weakly, to the slab and to each other. A star marks what is adsorbed. Energies are electronic, with no zero-point energy unless they say so. PET-MAD ran with D3 dispersion. The slab is Mo64, with its lowest 32 atoms held, in a cell of 1.12 nm² by 25 Å, with a dipole correction. Its k-mesh is 2×2 shifted for structures and 3×3 for energies, which are extrapolated from a Gaussian smearing of 0.2 eV. Each energy had a search for lower electronic states. rev-vdW-DF2's also tested for a magnet, and the other methods have spin only where it found one. In a bond or a structure the slab's atoms are marked (s) and the layer's (l), and z is from the slab's highest atom under the layer alone. Atoms count as bonded within 1.22 times the sum of their covalent radii plus 0.1 Å, and hollows of different stacking aren't told apart. Wavenumbers are with the slab held still, so by the reduced mass the stretch of a bond to one of its atoms is too low, by up to about half where that atom is much the lighter. The layer is held still too, so the stretch of a heavy atom's bond to one of its light atoms can be several times too low. The layer's copies are spectators, and whatever the equation names is added to them. Every structure has that same count, which stay whole on the slab but are arranged anew, and its energy is taken against the layer alone, as its own search arranged it, which needn't be the lowest way. What is added can squeeze the spectators into the rest of a small cell, which can cost more than on a wide face at this coverage. Only a metal atom that is added, bare or in a complex, may bond to spectators, and not if one of its ligands is their like. Any other bond to one counts as another species, and so as another step. Whether such a layer would form, or last at a process's temperature, isn't tested here. Each reactant and product is at its lowest found, in a cell of its own with the whole layer. But MoO2I2* was sought by landing the free molecule, so a lower form may lie behind a barrier. A path may pass through such a form, and the values still count from the given one.", "the_layer_alone_in_rev-vdW-DF2": {"copies_by_their_bonds": {"N to 3 Mo": 8, "N to 4 Mo": 4}}, "search": "The learned potential PET-MAD began 18 scans and 40 guesses with the bonds half made, tried tops in 80 further arrangements of the spectators, and refined the lowest. DFT tried 2 of its lowest paths, and a lower one may exist. Moves between sites, of the spectators too, are taken to be faster than the step.", "known_errors": ["Against 15 barriers of small molecules on Ru, Rh, Ir and NiAl, derived from measurements (three are those of functionals that match molecular beams, one of them RPBE), the mean absolute error was 0.41 eV (46% of the mean size) in rev-vdW-DF2, 0.50 (55%) in r²SCAN+rVV10, 0.35 (39%) in optB88-vdW and 0.16 (18%) in RPBE. On average rev-vdW-DF2 put the 7 from the gas 0.56 eV (77%) too low, the 5 splittings on the surface 0.29 eV (31%) too low and the 3 recombinations 0.28 eV (22%) too high. In rev-vdW-DF2, 29 differences between them of over 0.2 eV (0.87 on average) were 58% off, and 86% had the right sign. So rev-vdW-DF2 missed our pass mark (0.2 eV and 25%, with differences under 50% off and 85% right in sign). RPBE met it. Trends between faces are barely tested. No measured case had a halogen, a precursor or a large ligand, or was on Mo or a silicide.", "In all 26 whole reactions that were checked against tabulated enthalpies (of metal halides, carbonyls and RuO₄), all four methods put the way from the gaseous precursor to the film too far uphill, by a mean 1.6 to 1.9 eV a molecule (47% to 57% of the mean size). Their spread doesn't show this error, and how it's shared among the steps is unknown.", "That check is of clean faces. Among spectators only two values were checked, water's binding among O on Ru and CO's barrier to burning among O on Rh (with 0.44 of a layer, against the measured 0.5), and the mean absolute error was 0.18 eV (20% of the mean size) in rev-vdW-DF2, 0.33 (37%) in r²SCAN+rVV10, 0.18 (21%) in optB88-vdW and 0.27 (30%) in RPBE. These are too few for a pass.", "A lower arrangement may exist. A fragment that is no step's reactant has seldom had such a start.", "Of 161 random states and tops on covered faces, a search twice as long from another seed found one lower by over 0.1 eV for 29 (18%), by 1.12 eV at most, and only a higher one for 25. It found one for 1 of the 2 that had none.", "In 14 random cases with no spin in the narrower cells, VASP's r²SCAN+rVV10 gave the saddles' heights over their two ends within 0.008 eV of this program's on average (1.0% of their mean size), and 0.04 eV at worst."], "outcome": "The top is a saddle that was converged on DFT's forces, with a negative curvature along its mode. DFT relaxations from its two sides gave the structures before and after it. Those could stop at 0.05 eV/Å, so either may be a shelf and no true minimum.", "top_above_the_reactants_eV": {"covered": {"rev-vdW-DF2": 1.05, "r²SCAN+rVV10": 1.22, "optB88-vdW": 0.99, "RPBE": 0.73, "range": "0.49 eV, 49% of their mean size (0.23 eV without RPBE)"}, "clean": {"rev-vdW-DF2": 0.35, "r²SCAN+rVV10": 0.39, "optB88-vdW": 0.29, "RPBE": 0.33}}, "top_above_the_free_molecule_eV": {"covered": {"rev-vdW-DF2": -1.95, "r²SCAN+rVV10": -2.29, "optB88-vdW": -2.01, "RPBE": 0.01, "range": "2.30 eV, 147% of their mean size (0.34 eV without RPBE)", "signs": "too near zero to tell"}, "clean": {"rev-vdW-DF2": -5.93, "r²SCAN+rVV10": -6.62, "optB88-vdW": -5.85, "RPBE": -3.69}}, "rise_of_the_top_from_the_clean_face_eV": {"rev-vdW-DF2": 3.98, "r²SCAN+rVV10": 4.33, "optB88-vdW": 3.84, "RPBE": 3.7, "range": "0.63 eV, 16% of their mean size (0.49 eV without RPBE)", "signs": "agree"}, "entrance": "PET-MAD pressed the molecule through the layer onto the slab and lifted it off in several ways, and DFT relaxed only the highest point of the lowest one or two, with the height of its centre held and springs that keep its bonds from stretching far, which can raise it. A point whose layer then moved by over 0.8 Å is passed over, so the easiest way in may be lower. It lay 5.1 Å from the slab, and at -0.77 eV against the free molecule in rev-vdW-DF2. So no clear barrier over the gas was seen, but the potential may hide one further in.", "rates": {"about": "By transition-state theory, at kT/h over the highest in free energy of the top and the two sides, with no tunnelling, diffusion or count of equivalent paths. Where two fragments meet, a constant is per site, and is to be multiplied by both coverages. The adsorbate's atoms vibrate harmonically on a rigid slab, with imaginary modes and those under 50 cm⁻¹ raised to that, which understates the entropy of what is loosely bound. They leave out the layer's own vibrations and the entropy of its arrangements. The products apart have no energy here, so no rise to them is counted.", "°C": [200, 300, 400], "forward": {"rev-vdW-DF2_zero_point_change_to_the_top_eV": -0.03, "rev-vdW-DF2_prefactor_over_the_top_at_300_°C_per_s": "4.6e+12", "log10_rate_constant_per_s": {"rev-vdW-DF2": [1.7, 3.6, 5.0], "r²SCAN+rVV10": [-0.1, 2.2, 3.7], "optB88-vdW": [2.4, 4.2, 5.5], "RPBE": [5.2, 6.5, 7.4], "range": [5.3, 4.3, 3.7], "range_without_RPBE": [2.5, 2.0, 1.8]}}, "from_the_gas": {"about": "Of an ideal gas that is trapped at every collision, and then either leaves or takes this step, on 15 sites a nm². It assumes a free way to where the path begins, which may be a ready hole in the layer, so the real chance may be orders of magnitude lower.", "collisions_per_site_and_s_at_10_Pa": [4100.0, 3800.0, 3500.0], "log10_chance_per_collision_if_the_way_in_is_free": {"rev-vdW-DF2": [0.0, 0.0, 0.0], "r²SCAN+rVV10": [0.0, 0.0, 0.0], "optB88-vdW": [0.0, 0.0, 0.0], "RPBE": [-6.4, -6.3, -6.1], "range": [6.4, 6.3, 6.1], "range_without_RPBE": [0.0, 0.0, 0.0]}}}, "in_rev-vdW-DF2": {"apart": {"MoO2I2*": "Mo to 3 Mo; I to 3 Mo; O to 3 Mo; Mo to a spectator's N"}, "along_the_path": {"before": {"eV_against_the_top_on_the_structures_mesh": -0.64, "parting_Mo1–I2_Å": 2.79, "bonded": "Mo to 3 Mo; O to 1 Mo; O to 3 Mo"}, "top": {"eV_against_the_top_on_the_structures_mesh": 0.0, "parting_Mo1–I2_Å": 4.36, "bonded": "Mo to 3 Mo; O to 1 Mo; O to 3 Mo"}, "after": {"eV_against_the_top_on_the_structures_mesh": -0.12, "parting_Mo1–I2_Å": 5.7, "bonded": "Mo to 3 Mo; O to 1 Mo; O to 3 Mo"}}, "at_the_top": {"bonds_to_the_slab_Å": {"Mo1–Mo(s)": [2.5, 2.81, 3.08], "O4–Mo(s)": [2.23], "O5–Mo(s)": [2.06, 2.19, 2.22]}, "own_bonds_Å": {"Mo1–I3": 2.67, "Mo1–O4": 1.76, "Mo1–O5": 2.11}, "bader_charge_e": -1.76, "bader_charges_e": {"Mo1": 1.24, "I2": -0.58, "I3": -0.4, "O4": -0.93, "O5": -1.08}, "work_function_eV": {"the_layer_alone": 2.9, "with_it": 5.3}, "wavenumbers_cm-1": "20i 29 33 51 71 80 103 151 194 222 313 328 381 501 792", "to_the_nearest_spectators_Å": ["I2–H(l) 2.32", "I2–H(l) 2.55", "O4–N(l) 2.69"], "structure_Å": "Mo1 0.00 0.00 2.03; I2 -1.11 3.51 4.35; I3 -1.18 -1.45 3.94; O4 1.73 0.23 2.26; O5 -1.45 1.33 1.27; Mo(s) 0.37 -1.91 0.00; Mo(s) -0.40 0.62 -0.36; Mo(s) 2.41 0.27 0.14; Mo(s) -1.29 3.14 -0.03; Mo(s) -3.14 0.80 -0.02; H(l) -0.03 3.61 2.30; H(l) -2.47 4.06 2.27; N(l) 3.30 2.01 1.01"}}, "doubts": ["Some of these results are doubtful; see the notes after them."], "notes_on_the_results": {"doubts": ["On PET-MAD 109 of 112 starts of MoO2I2* on the clean face broke up, so it may split as it lands. Its state is only the lowest that stayed whole."]}, "run_times": ["a search for a fragment's layers with the learned potential PET-MAD (100 atoms): 1,037 s on 16 vCPUs (AMD EPYC).", "anneals by molecular dynamics, and relaxations with a learned potential, and not DFT (88 atoms): 86 s on one shared H100.", "relaxations with a learned potential, and not DFT (88 atoms): 1 s on one shared H100.", "rev-vdW-DF2 relaxation of a slab in our DFT code, 5 runs (88 atoms): 40 to 65 s each on 16 vCPUs (AMD EPYC).", "rev-vdW-DF2 single point on a slab in our DFT code, with a search for lower electronic states, 4 runs (88 to 93 atoms): 22 to 503 s each on 16 vCPUs (AMD EPYC, Intel Xeon).", "a search for a fragment's poses with the learned potential PET-MAD (69 atoms): 658 s on 16 vCPUs (AMD EPYC).", "a search for a step's saddles with the learned potential PET-MAD, 2 runs (69 to 93 atoms): 594 to 2,156 s each on 16 vCPUs (AMD EPYC).", "a search for a fragment's poses among spectators with the learned potential PET-MAD (93 atoms): 1,174 s on 16 vCPUs (AMD EPYC).", "rev-vdW-DF2 search for a saddle and its ends in our DFT code, with the learned potential PET-MAD choosing the steps (93 atoms): 1,408 s on 16 vCPUs (AMD EPYC).", "r²SCAN+rVV10 single point on a slab in our DFT code, with a search for lower electronic states, 2 runs (88 to 93 atoms): 134 to 294 s each on 16 vCPUs (AMD EPYC, Intel Xeon).", "optB88-vdW single point on a slab in our DFT code, with a search for lower electronic states, 2 runs (88 to 93 atoms): 40 to 96 s each on 16 vCPUs (AMD EPYC, Intel Xeon).", "RPBE single point on a slab in our DFT code, with a search for lower electronic states, 2 runs (88 to 93 atoms): 44 to 55 s each on 16 vCPUs (AMD EPYC).", "rev-vdW-DF2 force constants of an adsorbate by finite differences in our DFT code (93 atoms): 442 s on 16 vCPUs (AMD EPYC)."]}